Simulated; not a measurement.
{"formula": "Fe4Ni3", "space_group": "P-1", "property": "Bader charges", "method": {"name": "r²SCAN, with Bader's analysis of the density", "program": "our DFT code", "known_error": "In our tests on over 100 crystals, our DFT code's and VASP's mean charges of an element differed by 0.01 e in the median, and by about 0.3 e at most, in perchlorates, where our DFT code's match a calculation with all the electrons."}, "notes": ["Sites are numbered by element in the order of the structure's list, and are given only where an element's atoms differ by 0.05 e or more.", "A Bader charge is not an oxidation state: in a salt it's usually smaller, and in an alloy it also counts how the atoms share the space.", "Our own script averages the atoms' charges, and gives any maximum of the density on a bond between two like atoms of a non-metal or metalloid to those atoms.", "Electrons between the atoms, as in an electride, count as an atom's unless the density has a maximum there.", "The remaining notes are on the crystal's structure and ground state.", "r²SCAN puts the magnetic metals Cr, Fe and Co too low in energy beside many of their compounds, so one that has been made can seem unstable, most of all where that element is among its competing phases.", "r²SCAN can give a metal moments that are too large, or that the real one lacks, and can choose the wrong order."], "values": {"mean_charges_e": {"Fe": 0.26, "Ni": -0.34}, "charges_of_unlike_sites_e": {"Fe1": 0.17, "Fe2": 0.23, "Fe3": 0.28, "Fe4": 0.28, "Fe5": 0.28, "Ni1": -0.35, "Ni2": -0.37, "Ni3": -0.31}, "mean_basin_volumes_Å3": {"Fe": 10.9, "Ni": 11.8}}, "structure": {"cell": {"a": 5.012, "b": 5.665, "c": 6.175, "alpha": 67.91, "beta": 89.08, "gamma": 77.45}, "sites": [["Fe", "1a", 0, 0, 0], ["Fe", "1d", 0.5, 0, 0], ["Fe", "2i", 0.0785, 0.7103, 0.4334], ["Fe", "2i", 0.2192, 0.142, 0.2932], ["Fe", "2i", 0.3646, 0.5638, 0.148], ["Ni", "2i", 0.1402, 0.4305, 0.859], ["Ni", "2i", 0.2841, 0.8572, 0.7154], ["Ni", "2i", 0.4254, 0.2839, 0.5756]], "relaxed_in": "r²SCAN", "starting_structure": "a calculated one from the Alexandria database"}, "ground_state": {"method": "r²SCAN", "program": "our DFT code", "energy_above_hull_meV_per_atom": 29, "magnetic_order": "ferromagnetic"}, "run_times": {"this_property": ["Our DFT code, r²SCAN single point with Bader charges (14 atoms, 560 k-points, spin-polarised): 2.6 min on 16 vCPUs (AMD EPYC)."]}}